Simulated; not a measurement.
{"formula": "Y2ZrSi2", "space_group": "P4/mbm", "property": "electric field gradients and quadrupole couplings", "method": {"name": "r²SCAN", "program": "dft", "known_error": "In our tests on 74 crystals, none a known magnet or with a U, 83 quadrupole couplings lay typically 10% from the measured ones, but small ones can be far off, and in four salts with nearly degenerate d orbitals Fe's Mössbauer splittings were mostly 1.6 to 3 times too large."}, "notes": ["The gradients are for atoms at rest. Vzz is the tensor's principal value of largest size. A coupling is the size of eQVzz/h, for the isotope's tabulated quadrupole moment Q (Stone, IAEA, INDC(NDS)-0833, 2021).", "The gradients are those of the magnetic state, whose order, uneven filling of the orbitals or slight distortion can give a site a gradient or an asymmetry that the structure's symmetry forbids. Where it makes a site's atoms differ, the largest is given. An NQR line leaves out the hyperfine field of that order, which would split it.", "The remaining notes are on the crystal's structure and ground state.", "r²SCAN can give a metal moments that are too large, or that the real one lacks, and can choose the wrong order."], "caution": "Some of these results are doubtful; see the notes after them.", "values": {"sites": {"Y": {"Vzz_1e21_V_per_m2": 0.29, "asymmetry": 0.51}, "Zr": {"Vzz_1e21_V_per_m2": 5.63, "asymmetry": 0.0, "Vzz_axis": "along c", "isotope": "91Zr", "quadrupole_coupling_size_MHz": 23.9, "highest_NQR_line_MHz": 7.18}, "Si": {"Vzz_1e21_V_per_m2": 2.57, "asymmetry": 0.44}}}, "structure": {"cell": {"a": 7.293, "c": 4.203}, "sites": [["Y", "4g", 0.1783, 0.6783, 0], ["Zr", "2b", 0, 0, 0.5], ["Si", "4h", 0.3813, 0.8813, 0.5]], "relaxed_in": "r²SCAN", "starting_structure": "a calculated one from the Alexandria database"}, "ground_state": {"method": "r²SCAN", "program": "dft", "energy_above_hull_meV_per_atom": 83, "magnetic_order": "antiferromagnetic"}, "notes_on_the_results": {"notes": ["At Y and Si, a coarser mesh of k-points may change the gradient by up to a quarter, or by 0.04 × 10²¹ V/m² where it is small."]}, "run_times": {"this_property": ["r²SCAN single point with electric field gradients, 2 runs (20 atoms, spin-polarised): 22 s (192 k-points) and 43 s (490 k-points) on 16 vCPUs (Intel Xeon)."]}}